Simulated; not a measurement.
{"formula": "RbCeCdSe3", "space_group": "Cmcm", "property": "band gap", "method": {"name": "HSE06, without phonons or spin–orbit coupling", "program": "dft", "known_error": "We have no test on such magnets, and in our tests on 44 magnetic insulators of 3d metals HSE06 missed the measured gap by 0.7 eV on average."}, "notes": ["The remaining notes are on the crystal's structure and ground state.", "r²SCAN leaves the 4f electron of trivalent Ce at the Fermi level, which can make an insulator a metal. A partly filled 4f shell has several states in r²SCAN, and a calculation can end in one that is up to 0.1 eV per atom above the lowest.", "r²SCAN+rVV10 can choose the wrong magnetic order, or give one to a crystal that really has none."], "caution": "The crystal's structure or ground state is in some doubt; see the notes after the results.", "structure": {"cell": {"a": 4.381, "b": 14.963, "c": 11.404}, "sites": [["Rb", "4c", 0, 0.2547, 0.25], ["Ce", "4a", 0, 0, 0], ["Cd", "4c", 0, 0.5383, 0.25], ["Se", "4c", 0, 0.9326, 0.25], ["Se", "8f", 0, 0.3704, 0.5557]], "relaxed_in": "r²SCAN+rVV10", "starting_structure": "a calculated one from the Open Quantum Materials Database"}, "values": {"band_gap_eV": 3.0, "gap_type": "direct", "valence_top_at": "Γ", "conduction_bottom_at": "Γ", "least_direct_gap_eV": 3.0}, "ground_state": {"method": "r²SCAN+rVV10", "program": "dft", "energy_above_hull_meV_per_atom": 8, "band_gap_eV": 1.02, "magnetic_order": "antiferromagnetic", "kind_of_order_is_decided_in_this_method": false}, "notes_on_the_results": {"notes": ["HSE06 was started in more than one way, since it can stay in whichever state of an open shell it begins with.", "The run that is given began from a filling of the orbitals that a search in PBEsol+U had found, with a U on the d or f orbitals in its semilocal first stage alone.", "It ends 16 meV per atom below the state that HSE06 reaches from r²SCAN+rVV10's moments alone, on the same structure.", "The remaining notes are on the crystal's structure and ground state.", "The magnetic order is undecided, since the lowest states are too close to rank with confidence.", "The gap depends on the order: in r²SCAN+rVV10 and on the same k-points, another state, with a net moment of 1.0 μB per formula unit, has a gap that is 0.06 eV narrower."]}, "run_times": {"this_property": ["HSE06 single point with band energies, with its SCF unconverged (12 atoms, 24 k-points, bands at 4 k-points, spin-polarised): 2.3 min on 16 vCPUs (Intel Xeon).", "HSE06 single point with band energies, 2 runs (12 atoms, 24 k-points, bands at 4 k-points, spin-polarised): 7.3 to 12 min each on 16 vCPUs.", "PBEsol+U single point, 2 runs (12 atoms, 10 k-points, spin-polarised): 2.6 to 4.5 min each on 4 vCPUs (Intel Xeon).", "PBEsol+U single point (12 atoms, 10 k-points, spin-polarised): 19 s on 16 vCPUs (Intel Xeon).", "PBEsol+U search for the lowest filling of the orbitals (12 atoms, 10 k-points, spin-polarised, light settings): 1.9 min on 4 vCPUs (Intel Xeon).", "Together these used 6.4 vCPU-hours."]}}